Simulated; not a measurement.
{"material": "amorphous Sb₁₀Se₆₉Te₂₁", "nominal_atomic_percent": {"Sb": 10.0, "Se": 69.0, "Te": 21.0}, "how_its_cells_were_made": "A learned potential (a NEP) cooled 6 melts of about 100 atoms (starting temperature 1200 K) at 0.7 K/ps, under 0.3 GPa, and another, PET-MAD, annealed them. VASP, in r²SCAN+rVV10 without spin, then relaxed each glass's atoms and volume at 0 K. The melts were cooled under a load, which was chosen to bring six trial glasses near their measured densities. So fast a quench leaves more disorder than a real glass has, and the composition may really crystallise or unmix.", "cell": "Number 3 of 6. One cell's values scatter about the glass's.", "atoms_in_the_cell": {"Sb": 10, "Se": 69, "Te": 21}, "structure": {"method": "A learned potential's quench, last relaxed in r²SCAN+rVV10 by our DFT code.", "cubic_cell_side_angstrom": 14.66, "positions_angstrom": {"Sb": [[10.58, 9.67, 14.44], [6.73, 8.86, 12.55], [6.0, 14.56, 13.39], [4.73, 7.46, 8.22], [5.72, 10.04, 5.45], [13.72, 2.19, 11.54], [10.77, 9.26, 5.11], [9.77, 0.95, 5.26], [8.34, 6.82, 7.0], [6.91, 4.03, 13.05]], "Se": [[11.23, 10.64, 12.1], [3.81, 13.92, 12.17], [0.8, 13.49, 10.35], [2.77, 4.54, 14.3], [11.88, 0.58, 3.69], [4.47, 3.98, 9.08], [13.46, 8.75, 0.69], [0.58, 6.81, 7.19], [14.07, 4.79, 12.63], [6.25, 4.27, 6.29], [9.65, 8.99, 7.44], [14.32, 11.51, 0.98], [5.87, 6.13, 1.35], [13.5, 14.57, 9.86], [13.62, 2.53, 8.0], [4.48, 1.74, 14.37], [14.3, 8.68, 13.14], [0.43, 4.72, 0.02], [5.13, 10.03, 7.97], [14.53, 12.23, 12.14], [7.09, 7.03, 9.29], [8.38, 2.24, 14.35], [10.33, 6.67, 4.28], [13.63, 7.93, 5.82], [8.61, 4.56, 11.04], [1.21, 7.06, 2.57], [7.67, 6.09, 14.45], [7.83, 12.4, 11.16], [8.04, 3.87, 3.32], [10.81, 7.19, 13.28], [6.05, 12.41, 1.04], [3.37, 4.21, 11.14], [2.6, 5.58, 3.79], [0.26, 2.81, 4.6], [3.96, 7.99, 10.66], [8.03, 10.03, 14.49], [10.1, 2.81, 11.33], [7.86, 10.17, 10.55], [1.91, 9.24, 13.39], [10.99, 0.47, 7.51], [11.88, 12.93, 7.21], [7.76, 2.87, 7.53], [11.43, 5.6, 8.32], [1.87, 8.73, 7.51], [12.71, 13.97, 14.53], [6.15, 2.89, 2.38], [5.87, 0.09, 8.02], [6.46, 7.52, 5.32], [0.62, 3.33, 9.51], [7.28, 13.66, 2.62], [1.22, 1.4, 12.69], [5.12, 10.51, 2.13], [12.19, 11.69, 3.1], [13.03, 4.53, 6.9], [11.99, 1.39, 13.71], [8.8, 9.91, 3.49], [8.07, 11.72, 7.06], [13.03, 9.41, 8.97], [9.85, 3.26, 6.53], [0.87, 13.71, 3.22], [8.81, 0.97, 10.49], [1.93, 3.46, 3.04], [4.39, 3.15, 5.45], [6.64, 13.48, 6.27], [3.17, 11.93, 2.5], [4.79, 10.52, 13.11], [3.54, 8.75, 4.53], [6.64, 1.42, 11.28], [3.73, 13.78, 8.64]], "Te": [[12.42, 7.12, 10.05], [2.75, 0.37, 1.4], [5.74, 0.75, 3.72], [10.23, 12.91, 12.19], [12.72, 2.9, 3.15], [1.43, 14.54, 5.56], [12.01, 6.4, 0.7], [10.16, 12.21, 5.49], [9.55, 7.78, 2.11], [2.87, 12.3, 6.59], [0.78, 9.58, 9.73], [1.58, 11.81, 14.05], [4.3, 11.84, 10.77], [13.6, 6.57, 3.66], [9.81, 3.45, 1.33], [2.0, 6.4, 10.81], [10.71, 12.45, 1.25], [1.8, 10.59, 4.2], [2.71, 2.79, 7.53], [0.27, 1.23, 0.38], [3.82, 6.91, 0.09]]}}, "density": {"method": "The volume that VASP's r²SCAN+rVV10 gave after the learned potential's quench.", "known_error": "It was about 4% under the measured density in 32 chalcogenide glasses and films.", "g_per_cm3": 4.93}, "thermal_conductivity": {"method": "Calculated by the harmonic theory of Allen and Feldman, in r²SCAN+rVV10 without spin, by our plane-wave PAW DFT code. That relaxed the cell's atoms again at its volume, to 0.003 eV/Å, and found its force constants by perturbation theory, at 300 eV and Γ. They were interpolated to 4×4×4 wavevectors. The long-ranged forces of the Born charges are left out in this cell, where the filled and empty levels at that k-point, which may be a defect's, lie within 0.5 eV, and the levels there are smeared by 0.05 eV. A mode's diffusivity sums its couplings to the others by the heat flux, and we gave that sum's delta function a Gaussian's standard deviation of 0.31 meV, which is four spacings of the lower half of the modes. The modes have Bose–Einstein statistics, and the structure is frozen at every temperature. Anharmonicity, the long free paths of sound waves, any electrons' heat and a film's interfaces are left out.", "known_error": "It usually reads low, and it failed its check on changes. For about 35 chalcogenide glasses and films at room temperature, it gave a median of about 0.75 of the measured value, and 0.6 to 1.15 for eight in ten. Most bulk selenides read about 0.7, as did Ge₂Sb₂Te₅, the best-measured film, while one laboratory's films and two Te-rich glasses mostly read high. It followed the changes among bulk Ge–Ga–Se glasses, but among like tellurides it did worse than assuming none. Other temperatures are unchecked, and many such glasses soften or crystallise below 600 K.", "at_300_k_w_per_m_k": 0.131, "along_x_y_and_z_at_300_k_w_per_m_k": [0.137, 0.128, 0.129], "by_temperature_w_per_m_k": {"100 K": 0.124, "150 K": 0.128, "200 K": 0.13, "250 K": 0.131, "300 K": 0.131, "400 K": 0.132, "500 K": 0.132, "600 K": 0.132}}, "run_times": ["r²SCAN+rVV10 relaxation, perturbation theory and Allen–Feldman sums in our DFT code (100 atoms): 1,088 s on 16 vCPUs (AMD EPYC)."]}